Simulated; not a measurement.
{"formula": "NaAg2GaF8", "space_group": "C2/m", "property": "magnetic ground state among collinear orders", "method": {"name": "r²SCAN", "program": "dft", "known_error": "On insulators without a U in our tests, it told rightly whether a magnet has a net moment or is an antiferromagnet in 124 of 135, missed measured ordered moments by 0.4 μB on average, and gave an order to 9 of 22 that really have none. Its competing phases and elements may have used any of our builds. Put on one zero, their energies agreed within 0.13 meV per atom in nine of ten, but about one magnetic run in fifty ended in another state."}, "notes": ["The moments are spins alone, and a site's is that within a sphere whose radius is about 0.4 of its atom's shortest bond.", "A label such as F1 counts that element's sites, in the structure's order."], "caution": "Some of these results are doubtful; see the notes after them.", "values": {"magnetic_order": "antiferromagnetic", "kind_of_order_is_decided_in_this_method": true, "net_moment_μB_per_formula_unit": 0.0, "site_moments_μB": {"Ag": [0.55, -0.55], "F1": [0.07, -0.07], "F2": [0.15, -0.15], "F3": [0.05, -0.05]}, "list_of_orders": [{"order": "the ground state's order (spins opposed in none of the Ag–Ag pairs at 3.32 Å, all at 3.48 Å and half at 4.95 Å)", "energy_meV_per_magnetic_atom": -7.4}, {"order": "spins opposed in all of the Ag–Ag pairs at 3.32 Å, all at 3.48 Å and half at 4.95 Å", "energy_meV_per_magnetic_atom": -6.7}, {"order": "spins opposed in none of the Ag–Ag pairs at 3.32 Å, none at 3.48 Å and half at 4.95 Å", "energy_meV_per_magnetic_atom": -6.2}, {"order": "spins opposed in all of the Ag–Ag pairs at 3.32 Å, none at 3.48 Å and half at 4.95 Å", "energy_meV_per_magnetic_atom": -5.6}, {"order": "parallel spins", "energy_meV_per_magnetic_atom": 0}]}, "structure": {"cell": {"a": 7.105, "b": 6.888, "c": 6.782, "beta": 95.18}, "sites": [["Na", "2a", 0, 0, 0], ["Ag", "4i", 0.4828, 0, 0.7426], ["Ga", "2c", 0, 0, 0.5], ["F", "4i", 0.2697, 0, 0.5077], ["F", "4i", 0.3115, 0, 0.03], ["F", "8j", 0.0102, 0.1845, 0.7071]], "relaxed_in": "r²SCAN", "starting_structure": "a calculated one from the Alexandria database"}, "ground_state": {"method": "r²SCAN", "program": "dft", "energy_above_hull_meV_per_atom": 43}, "notes_on_the_results": {"notes": ["By their coarse meshes of k-points, the list's energies can be several meV off.", "Spins are parallel out to 3.32 Å, and opposed in all of the Ag–Ag pairs at 3.48 Å and in half at 4.95 Å. The spins form (1 1 −1) layers 2.0 to 2.1 Å apart, two up and two down.", "This is the lowest state found from 13 collinear starts. The list's distances and energies, per Ag, are from rougher runs with fewer k-points, on the structure relaxed from parallel spins. With the full k-points, and relaxed only where that promised a gain, this state lies 7.4 meV per Ag below parallel spins. Relaxing this order promised next to no gain, so its structure is the one to which the parallel start relaxed. The list leaves out further states, from −5.2 up.", "Without a U, the gap in r²SCAN of a compound with moments on an open d shell can be several times too narrow."]}}